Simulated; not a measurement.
{"formula": "TiS3", "space_group": "P2_1/m", "property": "pair of antisites", "of": {"defect": "S and Ti on each other's sites", "ends_as": "another defect, in which an exchanged atom lies far from the site that it was given", "charge": 0}, "method": {"name": "r²SCAN+rVV10 supercell, relaxed in a fixed cell", "program": "dft", "known_error": "It wasn't checked against measurement; in seven tests a larger cell changed it by up to 0.34 eV, and may change it by more where the two atoms aren't neighbours or leave their sites."}, "notes": ["Two nearby atoms of unlike elements, from among S and Ti, were exchanged in a supercell of 64 atoms that repeats every 11.1 Å, and all atoms were relaxed in the fixed cell.", "This functional tends to spread electrons that may really be localised, with a distortion and a deep level, and no starting structure was made to localise one.", "Only the neutral defect was calculated, though in a crystal with a gap a charged one may cost less.", "An element's sites are numbered in the order in which the structure lists them."], "caution": "Some of these results are doubtful; see the notes after them.", "structure": {"cell": {"a": 4.996, "b": 3.402, "c": 8.818, "beta": 97.44}, "sites": [["Ti", "2e", 0.2155, 0.25, 0.3476], ["S", "2e", 0.0293, 0.25, 0.822], ["S", "2e", 0.6227, 0.25, 0.8254], ["S", "2e", 0.7381, 0.25, 0.4498]], "relaxed_in": "r²SCAN+rVV10", "starting_structure": "a measured one from the Crystallography Open Database"}, "values": {"energy_to_exchange_two_nearby_atoms_eV": 4.62}, "ground_state": {"method": "r²SCAN+rVV10", "program": "dft", "energy_above_hull_meV_per_atom": 0, "magnetic_order": "none"}, "notes_on_the_results": {"notes": ["The cheapest pair that stays exchanged is S1–Ti (4.61 Å), whose exchange takes 4.62 eV.", "The exchanged Ti ends 2.1 Å from the site that it was given, so the energy is that of what the swap turns into, and not of a plain pair of antisites. The distances that shorten by 0.4 Å or more, to under 3.6 Å, are 2 S–Ti from 3.77 to 2.34 Å, 2 S–Ti from 3.62 to 2.42 Å, 2 S–S from 2.46 to 2.05 Å, 1 S–Ti from 4.61 to 2.98 Å, 1 S–S from 5.00 to 3.29 Å, 4 S–S from 3.81 to 3.34 Å and 4 more, which may include new bonds. Besides, 1 Ti and 3 S move by 0.6 to 2.1 Å.", "The crystal's gap in r²SCAN+rVV10 is 0.48 eV, and the swap leaves 2.0 electrons in it, about 0.2 eV above the valence band, and 2.0 electrons in the conduction band or near it. Electrons or holes crowd the band of so small a cell, and an estimate of that, 0.32 eV, has been taken off the energy. Even so, the swap's energy can lie 0.5 eV from a lone one's.", "A learned potential (PET-OMat) gave DFT its first guesses. It also pushed the atoms around this pair to look for other minima, and the lowest that it reached in that way led DFT to a higher form. Also relaxed: S1–Ti (4.61 Å) from a pushed guess, 0.56 eV higher; S1–Ti (4.40 Å), 0.84 eV higher; S2–Ti (4.43 Å), 1.10 eV higher; S3–Ti (2.65 Å), 2.06 eV higher. S2–Ti (2.49 Å), S1–Ti (2.48 Å), S1–Ti (4.56 Å) and S2–Ti (4.59 Å) don't count, since on relaxing one of the two atoms goes back to its own site, or to another site of its element, or a like atom takes the site that it left. S3–Ti (2.46 Å) doesn't count, since in that potential one of the two atoms goes back to its own site. The relaxation kept any symmetry that the pair has, which may be all that stops its atoms from going back.", "The remaining notes are on the crystal's structure and ground state.", "Learned potentials relaxed some other structures of this formula and put them higher, and DFT didn't calculate them, so one may still be lower.", "In r²SCAN+rVV10, a gap as narrow as this crystal's is often half the real one, or less."]}, "run_times": {"this_property": ["The learned potential PET-OMat, relaxations of a supercell with an antisite pair, 2 runs (64 atoms): 61 s (4 defect positions) and 91 s (5 defect positions) on 16 vCPUs (AMD EPYC).", "r²SCAN+rVV10 relaxation in a fixed cell, 20 runs (64 atoms, 2×2×2 k-mesh): from 2.1 min (4 steps) to 23 min (spin-polarised, 8 steps) on 16 vCPUs, summing to 2.6 h.", "r²SCAN+rVV10 single point, 14 runs (64 atoms): from 84 s (36 k-points) to 17 min (36 k-points, spin-polarised) on 16 vCPUs, summing to 66 min.", "r²SCAN+rVV10 single point, 2 runs (8 atoms): 11 s (64 k-points) and 20 s (288 k-points) on 4 vCPUs (Intel Xeon).", "Together these used 60 vCPU-hours.", "Its runs, timed or not, include those on the perfect crystal."]}}